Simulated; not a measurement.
{"formula": "Ca2Rh", "space_group": "C2/m", "property": "orbital make-up of the electronic states", "method": {"name": "r²SCAN, with Löwdin's projections of the states", "program": "our DFT code", "known_error": "In our tests on 61 crystals, our DFT code and VASP agreed within 0.05 eV on a centre and 1 point on a share nine times in ten, but another choice of orbitals often changes a share by 10 to 60% of itself, and typically moves a centre by 0.1 eV, or by 0.3 for an early metal's d and 0.7 for a metal's p."}, "notes": ["Our DFT code projects the states on free atoms' orbitals, made orthogonal by Löwdin's method, and our own script averages over energy, so counts and shares are approximate.", "A shell's centre is the mean energy of the middle 80% of its filled states, over all its element's atoms, and its marks are the means around their 10% and 90% points. Its count includes its share of the bonds, so a formally empty shell has one too.", "Energies are from the Fermi level, and states are counted down to −12 eV. A shell may have gaps between its marks, so its centre is a mean and needn't be a level. Weight in a distant band can pull a mark far out, and the centre too.", "Densities of states are of both spins, and are converged to about 5%, except beside narrow peaks and in dips. Those at the Fermi level are averaged over about 0.1 eV, so beside a steep edge they take in its tail.", "The rest of the states lies in shells that aren't named, such as most elements' outer s, or in no orbital, as between the atoms. Most metals' empty p shells aren't projected on, so their neighbours' counts and shares take in part of that weight.", "The empty d shell of Ca is projected on for the shares, and not for the counts.", "The d shell of Ca is wide enough to take in part of the neighbours' states, so its weight at the Fermi level can be too high."], "caution": "The crystal's structure or ground state is in some doubt; see the notes after the results.", "values": {"filled_shells": {"Rh 4d": {"electrons_per_atom": 9.0, "centre_eV": -1.69, "lower_mark_eV": -2.5, "upper_mark_eV": -0.8}}, "states_at_the_fermi_level_per_eV_per_atom": 0.48, "mean_states_per_eV_per_atom_in_ranges_from_the_fermi_level": {"−1.5 to 0 eV": 1.19, "−0.3 to 0 eV": 0.52, "0 to 0.3 eV": 0.5, "0 to 1.5 eV": 0.6}, "shares_at_the_fermi_level_percent": {"Ca 3d": 41, "Rh 4d": 22, "the rest": 37}, "states_at_the_fermi_level_per_eV_per_atom_of_its_element": {"Ca 3d": 0.29, "Rh 4d": 0.32}}, "structure": {"cell": {"a": 11.168, "b": 4.238, "c": 8.107, "beta": 123.29}, "sites": [["Ca", "4i", 0.0841, 0, 0.3748], ["Ca", "4i", 0.3103, 0, 0.9045], ["Rh", "4i", 0.3712, 0, 0.3352]], "relaxed_in": "r²SCAN", "starting_structure": "a calculated one from the Alexandria database"}, "ground_state": {"method": "r²SCAN", "program": "our DFT code", "energy_above_hull_meV_per_atom": 35, "magnetic_order": "none"}, "notes_on_the_results": {"notes": ["Within 1.5 eV of the Fermi level the density of states, per eV and atom and averaged over about 0.1 eV, is highest (2.44) at the lower end of that range. Within 1.5 eV of the Fermi level it is lowest (0.43) at −0.50 eV.", "The remaining notes are on the crystal's structure and ground state.", "Another structure of this formula, one from Alexandria in space group I4/mcm, lies 18 meV per atom below the crystal."]}, "run_times": {"this_property": ["Our DFT code, r²SCAN single point with density of states, 2 runs (6 atoms, 10×10×10 k-mesh, 18×18×18 k-mesh for the density of states): 52 s to 2.1 min each on 16 vCPUs.", "Of these, the runs added for the analysis of the shells (methods run: r²SCAN) used 14 vCPU-minutes.", "Of these, the runs added for the analysis of the Fermi level (methods run: r²SCAN) used 34 vCPU-minutes.", "A calculation may also rest on runs that weren't added for it."]}}